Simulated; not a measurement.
{"material": "amorphous SiO₂/largely crystalline HfO₂ with an oxide layer of 75% Y and 25% Mg", "family": "dipole layers between amorphous silica and largely crystalline hafnia", "design": {"dopant": "Mg", "codopant": "Y", "share": 75}, "added_cations_1e14_per_cm2": {"Mg": 1.81, "Y": 5.44}, "method": "Learned potentials made this structure. NEP89 quenched the two films, and PET-MAD relaxed them, and then, with every mass set to 25 u, melted the middle of the stack at 5000 K, held it at 3200 K for 4.5 ps, cooled it to 1400 K in 9 ps and then to 100 K, and relaxed it. r²SCAN at 500 eV (PAW, Γ point, dipole correction) then relaxed it for up to 12 steps, towards 0.12 eV/Å. Atoms tagged 0 stayed where the potentials put them, and those tagged 2 moved as one body. The undoped stacks' and crystalline oxides' values were calculated beforehand in the DFT code, with the same PAW files. A threshold shift is the vacuum step of a blank, which is the same stack with a layer of HfO₂, less this stack's.", "check_against_measurements": "This method missed its check: for six elements, differences between mean shifts were 0.32 V off, where 0.25 was allowed and predicting no change gives 0.44. That supports a large change's direction, and not its size. The other quantities are unchecked. Measured with Y alone, in other stacks: −0.14 V for 0.1 nm of its oxide, and −0.22 V for 0.7 nm (Zheng et al., IEEE Transactions on Electron Devices, 2022).", "limits": "There is no silicon channel, gate metal or fixed charge, and the layer was put at the interface by hand. The potentials have no explicit long-range electrostatics. PET-MAD's energies favour large dipoles more than r²SCAN's do, so it probably exaggerates differences between layers. The slab's free faces can set its gap. The melt's height is fixed by an assumed volume for each oxide, which the added thickness mostly repeats.", "note": "This is one small glass. Its step scatters from glass to glass by 0.6 to 1.2 V, depending on the layer, so only the mean of many is a prediction. A state's shares are as the DFT code divides it among the atoms, and another division would give other shares.", "zero_of_the_shifts": "The blank only adds HfO₂ to HfO₂, which should shift nothing, yet its vacuum step lies 0.26 ± 0.05 V from that of the stack with no layer, for an unknown cause. So the zero of these shifts is unsure by about that much, and those from the blank were mostly more negative than the measured ones.", "threshold_shift_of_all_cells_V": {"mean": -0.417, "standard_error": 0.074, "cells": 127, "mean_from_the_stack_with_no_layer": -0.151}, "r2SCAN": {"vacuum_step_hafnia_less_silica_eV": -0.788, "slab_gap_eV": 4.559, "highest_filled_state_shares": {"O": 0.95, "Si": 0.0, "Hf": 0.04, "Y": 0.0, "Mg": 0.0}, "lowest_empty_state_shares": {"O": 0.4, "Si": 0.0, "Hf": 0.6, "Y": 0.0, "Mg": 0.0}, "threshold_shift_V": -1.034, "largest_force_left_eV_per_angstrom": 0.083, "dopants": {"Mg": {"effective_coordination_number": 4.95, "oxygen_bond_angstrom": 2.088, "share_of_its_oxygens_on_Si": 0.4, "share_of_its_oxygens_on_Hf": 0.4}, "Y": {"effective_coordination_number": 5.3, "oxygen_bond_angstrom": 2.246, "share_of_its_oxygens_on_Si": 0.36, "share_of_its_oxygens_on_Hf": 0.64}}, "Si_O_Si_bridges": 43, "oxygens_on_one_Si": 10, "O_O_bonds": 0}, "structure_from_the_learned_potentials": {"cell_angstrom": [10.5, 10.5, 29.0], "elements": "O O Si O O O O O O Si Si Si Si O O Si O Si O O O Si Si O O Si O O Si O O O O Si O Si Si O O Si O O O O O O O O Si O O O Si O O O O Si Si Si Si O Si Si O O O O O Si O O Hf O O Hf O Hf Hf O O O Hf Hf O O Hf O Hf O Hf O O O Hf O Hf O O O O O Hf O O O O O O O O O O O O O O O O Hf O O Hf Hf O O O Hf O O Hf Hf O O O Hf O O Hf Hf O Hf Hf Hf Y O O Y O O Y O O Mg Y Mg O Y O O Y O O", "tags": "1100100101001000111011101110101010011110011010010110010101100001001110102121212121212111222222121111122122221112111121111112112222112222122121221111111111111111111", "positions_angstrom": [[2.091, 0.929, 14.624], [4.48, 8.479, 10.012], [0.344, 5.976, 6.303], [9.718, 9.804, 5.492], [4.362, 2.395, 10.312], [4.152, 6.838, 7.99], [7.251, 0.693, 5.376], [0.332, 7.631, 12.223], [0.529, 8.757, 7.61], [8.3, 9.818, 10.711], [0.458, 9.596, 8.982], [3.5, 6.407, 6.563], [5.363, 5.368, 12.355], [6.832, 5.11, 6.853], [0.654, 3.058, 8.035], [5.507, 4.121, 6.721], [7.046, 10.382, 9.824], [1.353, 8.714, 11.697], [8.201, 5.162, 9.38], [6.113, 8.684, 7.996], [1.758, 2.08, 10.431], [5.418, 3.503, 9.847], [1.209, 10.144, 14.142], [4.323, 5.068, 6.106], [1.124, 10.13, 12.516], [4.136, 9.135, 11.439], [4.146, 5.751, 13.336], [5.189, 3.599, 8.229], [0.53, 2.12, 9.354], [5.562, 2.706, 5.849], [8.438, 5.107, 14.426], [8.28, 10.356, 7.579], [5.426, 9.054, 12.432], [6.818, 10.139, 8.262], [4.544, 0.043, 5.46], [3.316, 1.949, 14.267], [3.188, 1.703, 11.154], [7.662, 8.531, 13.884], [9.546, 9.427, 9.769], [5.759, 1.071, 6.013], [3.595, 9.379, 7.61], [5.147, 4.82, 10.826], [6.952, 3.01, 10.117], [9.48, 6.137, 7.233], [3.231, 2.258, 12.675], [8.721, 3.647, 7.583], [3.735, 7.748, 5.601], [1.501, 9.022, 10.094], [0.486, 8.895, 5.976], [9.654, 2.724, 10.052], [7.776, 8.392, 11.288], [1.92, 6.02, 6.781], [4.563, 8.34, 8.414], [8.509, 4.233, 11.851], [1.916, 9.595, 5.531], [6.203, 4.217, 13.227], [0.292, 7.362, 5.407], [6.798, 8.155, 12.535], [7.848, 4.044, 13.317], [8.717, 0.44, 6.108], [3.476, 9.358, 5.982], [0.119, 4.393, 5.824], [10.071, 3.192, 6.818], [8.387, 3.764, 10.28], [9.642, 1.796, 6.106], [0.574, 0.648, 8.606], [2.913, 8.271, 12.14], [4.674, 1.255, 14.813], [8.187, 2.672, 14.101], [8.234, 5.179, 7.72], [8.575, 0.332, 11.902], [5.866, 0.78, 7.609], [6.58, 5.8, 22.098], [5.222, 7.935, 18.382], [4.831, 6.913, 21.806], [8.329, 3.74, 16.186], [6.579, 4.426, 23.57], [4.802, 3.951, 19.508], [1.333, 3.136, 23.198], [7.072, 0.201, 15.809], [3.082, 4.427, 23.568], [10.078, 8.262, 19.77], [8.332, 8.386, 23.193], [2.984, 1.55, 18.375], [1.334, 9.641, 21.611], [10.127, 2.897, 16.177], [8.204, 3.9, 19.534], [6.497, 2.965, 19.802], [3.08, 5.8, 22.095], [3.081, 9.676, 23.57], [10.081, 0.553, 22.094], [10.081, 4.429, 23.57], [3.082, 1.986, 23.624], [6.582, 7.236, 23.622], [1.307, 9.398, 19.483], [1.333, 4.39, 21.614], [9.995, 6.837, 18.282], [10.045, 5.546, 19.934], [6.38, 3.328, 16.015], [1.061, 5.45, 17.869], [8.362, 5.16, 17.761], [8.33, 4.391, 21.615], [8.332, 3.136, 23.197], [1.139, 8.048, 17.869], [10.081, 1.988, 23.622], [3.08, 7.235, 23.62], [4.831, 1.664, 21.807], [10.081, 7.239, 23.621], [8.228, 2.488, 17.846], [10.233, 10.347, 14.838], [1.348, 0.24, 17.849], [8.33, 9.64, 21.61], [9.199, 10.243, 17.611], [6.451, 6.663, 16.126], [8.002, 7.871, 18.356], [3.058, 0.325, 19.974], [8.331, 6.915, 21.806], [3.026, 2.951, 19.859], [6.663, 5.515, 19.941], [5.675, 1.455, 16.484], [3.014, 5.484, 19.895], [6.63, 10.303, 19.817], [10.148, 1.666, 17.952], [6.581, 0.55, 22.097], [1.645, 8.715, 14.791], [1.499, 2.837, 17.853], [10.08, 9.679, 23.563], [1.332, 8.386, 23.194], [4.831, 9.638, 21.612], [1.333, 1.667, 21.807], [8.528, 9.607, 19.445], [1.304, 4.197, 19.511], [4.832, 4.388, 21.612], [6.582, 1.986, 23.623], [6.582, 9.677, 23.568], [4.832, 8.384, 23.196], [3.026, 8.382, 19.63], [8.331, 1.667, 21.806], [3.081, 0.55, 22.098], [6.501, 6.44, 18.132], [1.331, 6.916, 21.805], [4.74, 9.548, 19.444], [10.08, 5.801, 22.098], [4.832, 3.135, 23.196], [3.086, 6.79, 18.083], [10.079, 2.986, 19.545], [3.208, 3.339, 15.091], [7.616, 8.583, 16.158], [4.548, 2.662, 17.809], [6.422, 6.598, 12.4], [8.363, 0.523, 13.962], [3.133, 6.096, 15.953], [10.106, 0.378, 19.936], [0.366, 9.219, 16.467], [1.471, 4.358, 15.925], [2.557, 6.895, 14.145], [4.882, 5.231, 17.9], [9.818, 6.902, 14.001], [9.588, 7.603, 16.175], [0.942, 5.695, 14.367], [4.928, 5.018, 15.433], [4.514, 0.155, 17.731], [3.595, 0.136, 11.219]]}, "structure_after_r2SCAN": {"cell_angstrom": [10.5, 10.5, 29.0], "elements": "O O Si O O O O O O Si Si Si Si O O Si O Si O O O Si Si O O Si O O Si O O O O Si O Si Si O O Si O O O O O O O O Si O O O Si O O O O Si Si Si Si O Si Si O O O O O Si O O Hf O O Hf O Hf Hf O O O Hf Hf O O Hf O Hf O Hf O O O Hf O Hf O O O O O Hf O O O O O O O O O O O O O O O O Hf O O Hf Hf O O O Hf O O Hf Hf O O O Hf O O Hf Hf O Hf Hf Hf Y O O Y O O Y O O Mg Y Mg O Y O O Y O O", "tags": "1100100101001000111011101110101010011110011010010110010101100001001110102121212121212111222222121111122122221112111121111112112222112222122121221111111111111111111", "positions_angstrom": [[1.96, 0.812, 14.528], [4.473, 8.44, 10.004], [0.344, 5.976, 6.303], [9.718, 9.804, 5.492], [4.382, 2.289, 10.266], [4.152, 6.838, 7.99], [7.251, 0.693, 5.376], [0.301, 7.503, 12.102], [0.529, 8.757, 7.61], [8.28, 9.74, 10.664], [0.458, 9.596, 8.982], [3.5, 6.407, 6.563], [5.233, 5.312, 12.236], [6.832, 5.11, 6.853], [0.654, 3.058, 8.035], [5.507, 4.121, 6.721], [7.043, 10.391, 9.817], [1.313, 8.617, 11.634], [8.188, 5.161, 9.368], [6.113, 8.684, 7.996], [1.758, 2.073, 10.392], [5.4, 3.438, 9.82], [1.099, 10.009, 14.065], [4.323, 5.068, 6.106], [1.03, 10.019, 12.442], [4.084, 9.089, 11.417], [3.995, 5.654, 13.186], [5.189, 3.599, 8.229], [0.518, 2.117, 9.345], [5.562, 2.706, 5.849], [8.284, 4.947, 14.348], [8.28, 10.356, 7.579], [5.392, 9.028, 12.387], [6.818, 10.139, 8.262], [4.544, 0.043, 5.46], [3.207, 1.795, 14.177], [3.173, 1.648, 11.094], [7.624, 8.374, 13.735], [9.538, 9.386, 9.732], [5.759, 1.071, 6.013], [3.595, 9.379, 7.61], [5.047, 4.771, 10.713], [6.942, 2.981, 10.091], [9.48, 6.137, 7.233], [3.178, 2.19, 12.609], [8.721, 3.647, 7.583], [3.735, 7.748, 5.601], [1.501, 8.972, 10.049], [0.486, 8.895, 5.976], [9.642, 2.716, 10.038], [7.698, 8.3, 11.148], [1.92, 6.02, 6.781], [4.563, 8.34, 8.414], [8.462, 4.239, 11.802], [1.916, 9.595, 5.531], [6.07, 4.143, 13.073], [0.292, 7.362, 5.407], [6.724, 8.072, 12.404], [7.7, 3.941, 13.197], [8.717, 0.44, 6.108], [3.476, 9.358, 5.982], [0.119, 4.393, 5.824], [10.071, 3.192, 6.818], [8.368, 3.749, 10.239], [9.642, 1.796, 6.106], [0.574, 0.648, 8.606], [2.874, 8.204, 12.091], [4.537, 1.062, 14.704], [7.971, 2.522, 13.904], [8.234, 5.179, 7.72], [8.585, 0.202, 11.878], [5.866, 0.78, 7.609], [6.341, 5.457, 21.856], [5.017, 7.654, 18.178], [4.592, 6.57, 21.565], [8.11, 3.505, 15.996], [6.34, 4.084, 23.328], [4.555, 3.658, 19.266], [1.094, 2.793, 22.956], [6.905, -0.032, 15.633], [2.843, 4.084, 23.327], [9.852, 7.956, 19.56], [8.092, 8.044, 22.952], [2.751, 1.259, 18.124], [1.095, 9.299, 21.37], [9.892, 2.631, 15.95], [7.957, 3.584, 19.308], [6.251, 2.651, 19.545], [2.841, 5.457, 21.854], [2.842, 9.334, 23.328], [9.842, 0.21, 21.852], [9.842, 4.087, 23.329], [2.842, 1.643, 23.383], [6.342, 6.893, 23.381], [1.084, 9.096, 19.258], [1.094, 4.048, 21.373], [9.773, 6.545, 18.075], [9.821, 5.228, 19.704], [6.168, 3.114, 15.832], [0.827, 5.152, 17.635], [8.144, 4.883, 17.565], [8.09, 4.048, 21.374], [8.092, 2.793, 22.956], [0.926, 7.742, 17.678], [9.842, 1.645, 23.38], [2.841, 6.893, 23.379], [4.592, 1.322, 21.566], [9.842, 6.896, 23.38], [7.973, 2.16, 17.592], [10.125, 10.195, 14.756], [1.113, -0.063, 17.616], [8.091, 9.298, 21.368], [8.965, 9.915, 17.382], [6.248, 6.44, 15.922], [7.785, 7.573, 18.155], [2.814, 0.024, 19.727], [8.092, 6.573, 21.565], [2.783, 2.632, 19.625], [6.427, 5.193, 19.706], [5.55, 1.228, 16.37], [2.781, 5.159, 19.656], [6.404, 10.0, 19.59], [9.917, 1.367, 17.692], [6.342, 0.208, 21.856], [1.547, 8.573, 14.68], [1.267, 2.54, 17.606], [9.841, 9.336, 23.322], [1.093, 8.044, 22.952], [4.592, 9.295, 21.371], [1.094, 1.325, 21.566], [8.304, 9.3, 19.227], [1.068, 3.878, 19.265], [4.593, 4.046, 21.371], [6.343, 1.643, 23.382], [6.343, 9.334, 23.327], [4.593, 8.041, 22.955], [2.81, 8.089, 19.414], [8.092, 1.324, 21.565], [2.842, 0.208, 21.857], [6.281, 6.158, 17.912], [1.092, 6.573, 21.564], [4.512, 9.266, 19.21], [9.841, 5.459, 21.857], [4.593, 2.792, 22.954], [2.871, 6.509, 17.88], [9.835, 2.675, 19.275], [3.066, 3.181, 14.988], [7.445, 8.351, 15.991], [4.309, 2.4, 17.593], [6.293, 6.536, 12.263], [8.265, 0.384, 13.905], [2.909, 5.887, 15.761], [9.875, 0.067, 19.698], [0.194, 8.942, 16.294], [1.237, 4.132, 15.685], [2.385, 6.725, 13.994], [4.658, 4.963, 17.663], [9.649, 6.708, 13.789], [9.409, 7.34, 15.968], [0.771, 5.507, 14.15], [4.718, 4.814, 15.268], [4.317, -0.11, 17.512], [3.532, 0.076, 11.178]]}, "run_times": ["melt and quench of 2 cells with the learned potential PET-MAD, 64 runs (163 atoms): 2,088 to 6,359 s each on 4 vCPUs (AMD EPYC, Intel Xeon).", "r²SCAN relaxation, 127 runs (163 atoms): 118 to 863 s each on 16 vCPUs (AMD EPYC, Intel Xeon).", "HSE06 single point, 4 runs (163 atoms): 732 to 803 s each on 16 vCPUs (AMD EPYC, Intel Xeon)."]}